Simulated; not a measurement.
{"material": "amorphous SiO₂/largely crystalline HfO₂ with an oxide layer of 50% Bi and 50% Sn, at 3.6×10¹⁴ cations/cm²", "family": "thinner and thicker dipole layers between amorphous silica and largely crystalline hafnia", "design": {"dopant": "Bi", "codopant": "Sn", "share": 50, "cations": 4}, "added_cations_1e14_per_cm2": {"Bi": 1.81, "Sn": 1.81}, "method": "Learned potentials made this structure. NEP89 quenched the two films, and PET-MAD relaxed them, and then, with every mass set to 25 u, melted the middle of the stack at 5000 K, held it at 3200 K for 4.5 ps, cooled it to 1400 K in 9 ps and then to 100 K, and relaxed it. r²SCAN at 500 eV (PAW, Γ point, dipole correction) then relaxed it for up to 12 steps, towards 0.12 eV/Å. Atoms tagged 0 stayed where the potentials put them, and those tagged 2 moved as one body. The undoped stacks' and crystalline oxides' values were calculated beforehand in the DFT code, with the same PAW files. A threshold shift is the vacuum step of a blank, which is the same stack with a layer of HfO₂, less this stack's. The blank's layer has as many cations as this one. What HSE06 adds to the blank is taken from a blank with eight. No cell was tested for whether bonds still join the silica to the hafnia.", "check_against_measurements": "At this dose the method failed its check. With La, Al and Y, mean shifts from the blank were 0.165 V off, where predicting no shift gives 0.166, though the three came out in the measured order. From the stack with no layer, which wasn't the check's zero, they were 0.05 V off. The measured values were interpolated or scaled from other doses, and the other elements and quantities are unchecked at this one. No measured shift was compared for Bi. No measured shift was compared for Sn.", "limits": "There is no silicon channel, gate metal or fixed charge, and the layer was put at the interface by hand. The potentials have no explicit long-range electrostatics. PET-MAD's energies favour large dipoles more than r²SCAN's do, so it probably exaggerates differences between layers. The slab's free faces can set its gap. The melt's height is fixed by an assumed volume for each oxide, which the added thickness mostly repeats.", "note": "This is one small glass. Its step scatters from glass to glass by 0.6 to 1.2 V, depending on the layer, so only the mean of many is a prediction. A state's shares are as the DFT code divides it among the atoms, and another division would give other shares.", "zero_of_the_shifts": "The blank only adds HfO₂ to HfO₂, which should shift nothing, yet its vacuum step lies 0.21 ± 0.05 V from that of the stack with no layer, for an unknown cause. So the zero of these shifts is unsure by about that much, and those from the blank were mostly more negative than the measured ones. This layer's mean shift is negative from the blank and positive from the stack with no layer, so the calculation doesn't show which way it moves a threshold.", "threshold_shift_of_all_cells_V": {"mean": -0.192, "standard_error": 0.061, "cells": 123, "mean_from_the_stack_with_no_layer": 0.01}, "r2SCAN": {"vacuum_step_hafnia_less_silica_eV": -1.559, "slab_gap_eV": 2.958, "highest_filled_state_shares": {"Si": 0.01, "O": 0.79, "Hf": 0.04, "Sn": 0.0, "Bi": 0.16}, "lowest_empty_state_shares": {"Si": 0.0, "O": 0.55, "Hf": 0.13, "Sn": 0.32, "Bi": 0.0}, "threshold_shift_V": -0.377, "largest_force_left_eV_per_angstrom": 0.037, "dopants": {"Bi": {"effective_coordination_number": 4.13, "oxygen_bond_angstrom": 2.187, "share_of_its_oxygens_on_Si": 0.56, "share_of_its_oxygens_on_Hf": 0.78}, "Sn": {"effective_coordination_number": 4.46, "oxygen_bond_angstrom": 2.028, "share_of_its_oxygens_on_Si": 0.12, "share_of_its_oxygens_on_Hf": 0.88}}, "Si_O_Si_bridges": 40, "oxygens_on_one_Si": 16, "O_O_bonds": 0}, "structure_from_the_learned_potentials": {"cell_angstrom": [10.5, 10.5, 28.0], "elements": "Si O O O O Si Si O O O Si O Si O O Si Si O Si Si O O O O O O O Si O O Si O O O O O O O Si O Si Si O O Si O Si O O O O Si O O O O Si O O O Si O O Si O O Si O O Si Si Si O Hf Hf O O O O O O O O Hf O Hf O O O O O Hf O Hf O Hf O O O O O Hf Hf O O Hf Hf O O O O O Hf Hf O O O O Hf Hf O O O O Hf Hf O O O O Hf Hf O O Hf Hf O Hf Hf O O O Hf O O O O Sn Sn O Bi O Bi O O", "tags": "00000101101101110010101010110010110000110110010101101101111000011010010022122212111111222121212112212111221211122211112212211211122222211221221111111111111", "positions_angstrom": [[2.89, 8.423, 5.819], [7.888, 6.806, 6.167], [8.286, 2.009, 7.145], [9.665, 8.575, 5.671], [4.387, 8.602, 5.243], [6.344, 3.086, 13.718], [6.776, 9.222, 8.7], [4.19, 3.188, 9.924], [9.55, 6.108, 17.92], [8.072, 8.752, 7.836], [2.894, 9.547, 14.021], [0.217, 5.762, 10.177], [1.938, 3.24, 6.886], [7.174, 0.086, 9.397], [0.215, 3.74, 16.926], [9.205, 6.241, 9.898], [1.843, 8.073, 8.36], [3.144, 2.26, 6.406], [9.436, 9.137, 11.468], [1.388, 6.0, 6.36], [6.367, 1.97, 10.64], [4.971, 0.527, 5.654], [2.489, 9.248, 12.454], [1.742, 9.541, 5.461], [6.521, 7.422, 12.259], [8.966, 5.626, 8.355], [8.142, 10.161, 11.679], [8.635, 5.929, 16.59], [0.643, 9.047, 7.819], [0.4, 2.81, 6.582], [0.216, 1.202, 10.244], [2.182, 4.626, 6.123], [4.188, 7.698, 11.267], [5.918, 3.352, 15.31], [7.006, 9.18, 5.408], [5.868, 2.868, 6.098], [1.496, 6.551, 7.892], [10.315, 5.756, 6.063], [2.608, 8.001, 11.432], [6.254, 8.136, 9.78], [8.16, 8.385, 6.242], [6.883, 0.416, 10.966], [4.843, 3.039, 13.136], [10.125, 0.452, 6.191], [8.85, 5.644, 6.732], [1.79, 1.729, 10.344], [0.329, 9.528, 6.281], [2.062, 8.276, 9.93], [4.987, 1.571, 8.157], [7.165, 4.45, 13.145], [1.834, 6.7, 12.018], [9.874, 1.693, 7.163], [9.592, 3.086, 14.44], [5.62, 10.004, 11.522], [2.157, 7.042, 5.383], [8.224, 5.33, 10.85], [5.651, 8.39, 11.293], [2.184, 4.273, 11.023], [0.03, 10.155, 10.755], [5.635, 9.435, 7.573], [4.702, 1.822, 6.565], [6.578, 3.609, 8.459], [3.113, 8.473, 7.436], [1.08, 5.363, 11.466], [7.42, 2.005, 13.224], [1.97, 3.516, 8.471], [2.544, 3.128, 9.94], [10.328, 1.296, 8.648], [8.047, 4.34, 6.268], [5.567, 2.563, 9.31], [7.188, 3.207, 6.99], [5.518, 9.542, 5.96], [3.535, 2.111, 20.929], [0.034, 0.641, 22.322], [1.906, 1.067, 15.776], [7.03, 2.111, 20.934], [5.28, 4.598, 22.699], [5.286, 7.04, 22.75], [1.446, 6.965, 15.316], [5.286, 9.848, 22.695], [2.604, 0.294, 17.573], [4.812, 0.576, 18.848], [8.784, 8.512, 19.129], [3.43, 2.067, 18.506], [0.062, 4.739, 12.567], [10.285, 9.731, 18.325], [0.032, 4.639, 20.742], [0.029, 7.362, 20.937], [0.04, 9.89, 20.738], [7.04, 2.173, 17.58], [1.787, 9.845, 22.693], [10.445, 8.129, 14.874], [3.532, 4.64, 20.743], [3.52, 9.317, 18.559], [0.032, 2.114, 20.936], [3.794, 3.486, 14.8], [3.448, 2.435, 16.576], [3.533, 7.36, 20.939], [8.78, 4.598, 22.697], [3.697, 7.584, 17.4], [7.037, 7.358, 20.93], [9.168, 2.406, 17.375], [7.029, 7.735, 18.406], [1.641, 8.846, 19.077], [1.787, 1.787, 22.745], [3.535, 0.641, 22.32], [0.326, 4.754, 18.661], [8.779, 7.043, 22.757], [5.242, 8.355, 19.217], [9.418, 6.258, 15.206], [7.349, 6.895, 16.659], [3.539, 9.885, 20.738], [7.033, 5.892, 22.326], [8.781, 3.228, 21.224], [3.399, 5.308, 14.231], [1.424, 9.679, 14.839], [1.926, 2.706, 14.567], [1.831, 3.107, 19.134], [7.032, 0.643, 22.324], [8.782, 8.478, 21.222], [4.943, 3.38, 18.895], [1.78, 4.595, 22.698], [8.787, 9.851, 22.69], [4.225, 5.019, 16.661], [6.122, 4.025, 17.273], [1.782, 8.476, 21.221], [3.439, 0.485, 14.48], [6.821, 9.524, 17.57], [5.892, 5.818, 18.531], [5.28, 1.792, 22.752], [5.282, 3.23, 21.224], [5.286, 8.476, 21.223], [1.776, 7.037, 22.751], [7.033, 9.888, 20.741], [0.028, 5.891, 22.327], [6.86, 0.504, 18.766], [1.99, 5.825, 18.674], [1.784, 3.229, 21.222], [3.53, 5.89, 22.329], [0.142, 0.987, 16.877], [8.781, 1.791, 22.751], [7.034, 4.636, 20.742], [8.986, 3.284, 12.624], [8.908, 0.723, 18.668], [9.205, 3.377, 19.062], [3.875, 8.358, 14.52], [9.873, 8.585, 12.934], [3.395, 6.767, 15.576], [3.91, 5.786, 18.664], [9.942, 8.843, 16.618], [0.602, 4.546, 14.865], [9.147, 7.835, 10.413], [6.246, 5.483, 11.527], [8.044, 4.382, 16.7], [9.797, 2.174, 11.186]]}, "structure_after_r2SCAN": {"cell_angstrom": [10.5, 10.5, 28.0], "elements": "Si O O O O Si Si O O O Si O Si O O Si Si O Si Si O O O O O O O Si O O Si O O O O O O O Si O Si Si O O Si O Si O O O O Si O O O O Si O O O Si O O Si O O Si O O Si Si Si O Hf Hf O O O O O O O O Hf O Hf O O O O O Hf O Hf O Hf O O O O O Hf Hf O O Hf Hf O O O O O Hf Hf O O O O Hf Hf O O O O Hf Hf O O O O Hf Hf O O Hf Hf O Hf Hf O O O Hf O O O O Sn Sn O Bi O Bi O O", "tags": "00000101101101110010101010110010110000110110010101101101111000011010010022122212111111222121212112212111221211122211112212211211122222211221221111111111111", "positions_angstrom": [[2.89, 8.423, 5.819], [7.888, 6.806, 6.167], [8.286, 2.009, 7.145], [9.665, 8.575, 5.671], [4.387, 8.602, 5.243], [6.378, 3.012, 13.504], [6.776, 9.222, 8.7], [4.214, 3.212, 9.901], [9.597, 6.163, 17.618], [8.072, 8.752, 7.836], [3.025, 9.642, 13.843], [0.272, 5.832, 10.1], [1.938, 3.24, 6.886], [7.159, 0.087, 9.399], [0.329, 3.772, 16.663], [9.24, 6.264, 9.866], [1.843, 8.073, 8.36], [3.144, 2.26, 6.406], [9.494, 9.159, 11.369], [1.388, 6.0, 6.36], [6.387, 1.978, 10.611], [4.971, 0.527, 5.654], [2.555, 9.335, 12.307], [1.742, 9.541, 5.461], [6.564, 7.406, 12.26], [8.966, 5.626, 8.355], [8.22, 10.178, 11.622], [8.706, 5.998, 16.269], [0.643, 9.047, 7.819], [0.4, 2.81, 6.582], [0.274, 1.209, 10.209], [2.182, 4.626, 6.123], [4.24, 7.691, 11.252], [5.937, 3.273, 15.078], [7.006, 9.18, 5.408], [5.868, 2.868, 6.098], [1.496, 6.551, 7.892], [10.315, 5.756, 6.063], [2.666, 8.022, 11.385], [6.283, 8.136, 9.792], [8.16, 8.385, 6.242], [6.929, 0.439, 10.979], [4.9, 3.012, 12.874], [10.125, 0.452, 6.191], [8.85, 5.644, 6.732], [1.841, 1.738, 10.335], [0.329, 9.528, 6.281], [2.095, 8.279, 9.907], [4.987, 1.571, 8.157], [7.178, 4.412, 13.015], [1.874, 6.736, 11.984], [9.874, 1.693, 7.163], [9.633, 3.124, 14.288], [5.689, 10.007, 11.564], [2.157, 7.042, 5.383], [8.291, 5.336, 10.838], [5.699, 8.398, 11.313], [2.234, 4.318, 10.976], [0.104, 10.163, 10.689], [5.635, 9.435, 7.573], [4.702, 1.822, 6.565], [6.578, 3.609, 8.459], [3.113, 8.473, 7.436], [1.133, 5.418, 11.376], [7.476, 1.956, 13.011], [1.97, 3.516, 8.471], [2.577, 3.14, 9.923], [10.328, 1.296, 8.648], [8.047, 4.34, 6.268], [5.577, 2.561, 9.298], [7.188, 3.207, 6.99], [5.518, 9.542, 5.96], [3.655, 2.2, 20.601], [0.154, 0.73, 21.994], [1.984, 1.172, 15.516], [7.15, 2.199, 20.606], [5.4, 4.687, 22.371], [5.405, 7.128, 22.422], [1.619, 7.0, 15.104], [5.406, 9.936, 22.367], [2.687, 0.401, 17.311], [4.926, 0.656, 18.513], [8.899, 8.603, 18.814], [3.524, 2.15, 18.212], [0.083, 4.772, 12.428], [10.412, 9.836, 18.044], [0.151, 4.728, 20.414], [0.149, 7.451, 20.609], [0.16, 9.979, 20.41], [7.146, 2.248, 17.295], [1.907, 9.934, 22.365], [10.605, 8.165, 14.687], [3.652, 4.728, 20.415], [3.648, 9.4, 18.236], [0.152, 2.202, 20.608], [3.854, 3.56, 14.496], [3.451, 2.571, 16.298], [3.653, 7.449, 20.611], [8.9, 4.687, 22.369], [3.829, 7.649, 17.096], [7.157, 7.447, 20.602], [9.252, 2.463, 17.065], [7.155, 7.824, 18.057], [1.778, 8.919, 18.764], [1.907, 1.875, 22.417], [3.655, 0.729, 21.992], [0.416, 4.84, 18.357], [8.899, 7.132, 22.429], [5.381, 8.458, 18.892], [9.548, 6.307, 14.92], [7.436, 6.983, 16.299], [3.659, 9.974, 20.41], [7.153, 5.981, 21.998], [8.901, 3.317, 20.896], [3.656, 5.404, 13.875], [1.572, 9.729, 14.676], [1.991, 2.779, 14.238], [1.923, 3.18, 18.826], [7.152, 0.732, 21.996], [8.902, 8.567, 20.894], [5.048, 3.458, 18.583], [1.9, 4.684, 22.37], [8.907, 9.94, 22.362], [4.333, 5.086, 16.34], [6.223, 4.082, 16.976], [1.902, 8.565, 20.893], [3.552, 0.591, 14.273], [6.949, 9.608, 17.231], [6.005, 5.901, 18.197], [5.4, 1.88, 22.424], [5.402, 3.319, 20.896], [5.406, 8.565, 20.895], [1.896, 7.126, 22.423], [7.153, 9.977, 20.413], [0.148, 5.98, 21.999], [6.966, 0.565, 18.454], [2.102, 5.88, 18.336], [1.903, 3.317, 20.894], [3.65, 5.979, 22.001], [0.222, 1.033, 16.586], [8.901, 1.88, 22.423], [7.154, 4.725, 20.414], [9.019, 3.347, 12.47], [9.005, 0.803, 18.374], [9.302, 3.462, 18.744], [4.039, 8.464, 14.291], [9.982, 8.601, 12.802], [3.569, 6.821, 15.265], [4.022, 5.857, 18.332], [10.038, 8.888, 16.38], [0.682, 4.584, 14.65], [9.163, 7.86, 10.341], [6.272, 5.508, 11.438], [8.115, 4.458, 16.362], [9.843, 2.187, 11.115]]}, "run_times": ["melt and quench of 2 cells with the learned potential PET-MAD, 64 runs (155 atoms): 1,879 to 5,284 s each on 4 vCPUs (AMD EPYC, Intel Xeon).", "r²SCAN relaxation, 128 runs (155 atoms): 81 to 1,087 s each on 16 vCPUs (AMD EPYC, Intel Xeon).", "HSE06 single point, 4 runs (155 atoms): 502 to 830 s each on 16 vCPUs (AMD EPYC, Intel Xeon)."]}